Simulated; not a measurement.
{"film": "amorphous LaAlO₃", "guest": "W", "charge": "0", "method": "Plane-wave PAW DFT in our DFT code, at Γ, in fixed periodic cells with one added atom of the guest. Many starts were proposed by a learned potential, and r²SCAN found every structure here, with a cutoff of 330 eV, coarse grids and a held total spin. Energies are single points at those structures, with a free spin and the program's search for lower electronic states, in r²SCAN, r²SCAN+rVV10 and PBEsol at 570 eV, and in HSE06 and DD-PBE0 at 510 eV. (The cutoffs are smooth, and the program's warnings quote their upper ends, 10% higher.) Another method may prefer another site, spin or path than r²SCAN's. DD-PBE0 is PBE0 with 1/ε∞ of exact exchange, here 0.29. A full shell with a wide gap was tested for a magnetic state only in r²SCAN. There is no spin–orbit coupling, and no thermal or zero-point term. A cell's highest filled and lowest empty Kohn–Sham levels are given where they lie at the guest, shifted for its images, which can put them outside the gap.", "cells": "The film is modelled by 6 periodic cells, with no surface, which were chosen from 8 for a low energy and a wide gap. First the learned potential PET-MAD-S 1.6 quenched them from the melt at a median rate of about 60 K/ps, with springs to keep hot anions from pairing. r²SCAN, in an earlier build of our DFT code, then aged each by keeping whichever of over 100 local disturbances lowered it, and r²SCAN+rVV10 relaxed it to zero stress. This record uses 2 of them.", "check_against_measurements": "This film and charge haven't been checked. In the method's main check, which it missed, singly charged ions' barriers in SiO₂ and As₂Se₃ were about a quarter too low. Six looser comparisons were from 56% too low to 31% too high, and four disputed or doubtful measurements were missed by factors of 2 to 9.", "known_errors": "Cells' barriers scatter by a median 21% of their mean. A missed chain leaves a barrier too high, and a missed site too low. Searched twice as hard from another seed, 11 barriers under 2.8 eV moved by a mean of 7% (37% at worst). Higher ones are usually too high: 11 moved by a mean of 12% (39% at worst), mostly downwards. The RPA, at r²SCAN's structures, differed from 113 full shells' barriers by a mean of 4%, and VASP's r²SCAN from 14 barriers by 1%. In cells four times as large, 9 barriers at charge +1 moved by a mean of 1.4%, and 3 other saddles weren't found again. Real films have rarer and deeper traps, and other defects, than a few small cells do.", "film_alone": {"atoms_in_a_cell": {"Al": 21, "La": 21, "O": 63}, "density_g_per_cm3": 4.99, "r²SCAN_permittivity_at_Γ_as_a_median_of_three_cells": {"static": 16.14, "optical": 3.48}, "gap_at_Γ_eV": {"r²SCAN": 4.15, "r²SCAN+rVV10": 4.06, "PBEsol": 3.61, "HSE06": 5.2, "DD-PBE0": 6.3}}, "definitions": "A cell's barrier is the highest top on the lowest chain of hops found that takes the guest from its lowest site to a site at least 10 Å away, and counts from the lowest site. The search, in r²SCAN, pulled the guest from the low sites in many directions, ran elastic bands between some of them, converged the saddles that mattered, and relaxed to both sides of each. The other methods were run only at the first site and r²SCAN's one or two highest tops, so they can miss their own highest. It's that atom's own barrier, with no field and no other defect. The charge is the whole cell's, and the barrier has no correction for its images. The film's strain energy is that of its atoms as they stand, with the guest taken away, over the untouched film. Its lasting change compares the last site with the first, each emptied and relaxed. Two of the film's atoms count as bonded up to 0.33 Å over their covalent radii's sum, unless both are Si, Ge, B or P and they share two or more N, O or C neighbours. A bond is listed as broken or made only if their distance also changes by over 0.5 Å, and a metal's contacts with metals, Si or Ge aren't listed.", "this_charge's_mean_energy_over_the_stablest_at_mid-gap_eV": {"r²SCAN": 3.76, "HSE06": 4.6}, "mean_barrier_eV": {"r²SCAN": 2.79, "r²SCAN+rVV10": 2.81, "PBEsol": 2.61, "HSE06": 2.94, "DD-PBE0": 3.02}, "methods_spread_percent_of_r²SCAN's": 15, "methods_agree_on_the_cells'_order": true, "rates": {"about": "log₁₀ of the rate a second of such a move, from each method's mean barrier, with an assumed prefactor of 10¹³ a second, no field, and the film and the charge unchanged. An error of 0.2 eV is 1.5 powers of ten at 400 °C.", "100 °C": {"r²SCAN": -24.7, "r²SCAN+rVV10": -25.0, "PBEsol": -22.3, "HSE06": -26.7, "DD-PBE0": -27.8, "r²SCAN's_slowest_and_fastest_cells": [-26.8, -22.6]}, "400 °C": {"r²SCAN": -7.9, "r²SCAN+rVV10": -8.0, "PBEsol": -6.5, "HSE06": -9.0, "DD-PBE0": -9.6, "r²SCAN's_slowest_and_fastest_cells": [-9.1, -6.7]}}, "by_cell": {"cell 1": {"search": "8 paths that a learned potential proposed, 247 pulls and 16 bands met 190 sites and 51 converged saddles, in 16,569 force calls, of which the last 5,817 gained little or nothing.", "barrier_eV": {"r²SCAN": 2.95, "r²SCAN+rVV10": 2.95, "PBEsol": 2.63, "HSE06": 3.18, "DD-PBE0": 3.29}, "r²SCAN": {"lowest_site": {"film's_bonds_changed": {"broken": {"Al–O": 4, "La–O": 3}, "made": {"Al–O": 3, "La–O": 8}}, "neighbours_Å": "O 1.85, O 1.97, O 2.19", "guest's_Bader_charge_e": 0.26, "cell's_moment_μB": 0, "highest_filled_level": {"over_the_film's_valence_edge_eV": 2.51, "share_on_the_guest": 0.49}, "lowest_empty_level": {"over_the_film's_valence_edge_eV": 3.93, "share_on_the_guest": 0.53}, "film's_strain_energy_eV": 5.86, "atoms_within_3.6_Å_of_the_guest_xyz": "O -1.28 0.08 -1.34; O 0.98 -0.01 1.71; O 2.02 0.16 -0.81; Al -0.69 -0.56 2.39; Al 2.15 -1.17 -2.00; La 0.11 2.54 1.87; Al 2.38 1.88 -1.25; O 1.24 -2.62 -1.57; Al -2.49 -1.07 -2.10; O 2.55 2.40 0.45; Al -2.70 0.93 2.17; O -0.98 0.94 3.33"}, "highest_top": {"distance_from_the_lowest_site_Å": 7.9, "film's_bonds_changed_since_then": {"broken": {"Al–O": 3, "La–O": 8}, "made": {"Al–O": 4, "La–O": 4}}, "neighbours_Å": "O 1.89, O 2.03, O 2.20, O 2.34, La 2.85", "guest's_Bader_charge_e": 0.61, "cell's_moment_μB": 0.0, "guest's_Hirshfeld_moment_μB": 0.03, "highest_filled_level": {"over_the_film's_valence_edge_eV": 2.93, "share_on_the_guest": 0.45}, "lowest_empty_level": {"over_the_film's_valence_edge_eV": 3.84, "share_on_the_guest": 0.3}, "film's_strain_energy_eV": 6.1, "atoms_within_3.6_Å_of_the_guest_xyz": "O -1.29 -1.15 -0.78; O -0.02 -0.23 2.02; O 0.71 2.08 0.12; O 1.66 -1.57 0.50; Al -2.61 0.00 0.01; La 2.23 -0.62 -1.67; La -0.73 2.12 1.93; La -0.30 -2.65 1.50; La -0.50 2.49 -1.87; O -2.84 0.62 1.65; O 0.84 0.56 -3.23"}, "hops": [{"top_eV": 2.75, "neighbours_at_the_top_Å": "O 1.99, O 2.03, O 2.09, O 2.38, La 2.65, La 3.15", "next_site_eV": 1.26, "neighbours_there_Å": "O 1.89, O 2.12, O 2.13, Al 2.51, Al 2.68, La 2.76, La 3.63", "guest_moves_Å": 2.7, "film's_largest_move_Å": 3.2, "lesser_sites_passed": 5}, {"top_eV": 2.81, "neighbours_at_the_top_Å": "O 1.80, O 2.18, O 2.32, La 2.69", "next_site_eV": 1.45, "neighbours_there_Å": "O 1.84, O 1.93, La 2.88, La 2.91, La 3.57", "guest_moves_Å": 2.5, "film's_largest_move_Å": 0.6}, {"top_eV": 2.82, "neighbours_at_the_top_Å": "O 2.01, O 2.23, O 2.35, O 2.42, Al 3.05, La 3.06", "next_site_eV": 1.28, "neighbours_there_Å": "O 1.97, O 2.02, O 2.13, O 2.22, La 2.49", "guest_moves_Å": 2.5, "film's_largest_move_Å": 1.4, "lesser_sites_passed": 3}, {"top_eV": 2.18, "top_is": "the highest point of a pull or a band, as no saddle converged", "neighbours_at_the_top_Å": "O 1.92, O 2.04, O 2.34, O 2.35, La 2.64", "next_site_eV": 1.0, "neighbours_there_Å": "O 1.84, O 2.06, O 2.11, La 2.76, La 2.96", "guest_moves_Å": 1.1, "film's_largest_move_Å": 1.5}, {"top_eV": 2.95, "neighbours_at_the_top_Å": "O 1.89, O 2.03, O 2.20, O 2.34, La 2.85", "next_site_eV": 0.64, "neighbours_there_Å": "O 1.97, O 1.97, O 2.16, O 2.22", "guest_moves_Å": 3.8, "film's_largest_move_Å": 2.3, "lesser_sites_passed": 4}, {"top_eV": 2.56, "neighbours_at_the_top_Å": "O 2.07, O 2.12, O 2.20, O 2.36, O 2.52, La 2.84", "next_site_eV": 1.94, "neighbours_there_Å": "O 1.92, O 1.97, O 2.12, O 2.67, La 2.95", "guest_moves_Å": 1.9, "film's_largest_move_Å": 1.0, "lesser_sites_passed": 2}], "film's_bonds_changed_at_the_end": {"broken": {"Al–O": 3, "La–O": 11}, "made": {"Al–O": 4, "La–O": 7}}, "lasting_change_in_the_film_eV": -1.18}}, "cell 2": {"search": "4 paths that a learned potential proposed, 308 pulls and 17 bands met 168 sites and 42 converged saddles, in 16,390 force calls, of which the last 3,968 gained little or nothing.", "barrier_eV": {"r²SCAN": 2.64, "r²SCAN+rVV10": 2.67, "PBEsol": 2.6, "HSE06": 2.71, "DD-PBE0": 2.76}, "r²SCAN": {"lowest_site": {"film's_bonds_changed": {"broken": {"Al–O": 2, "La–O": 13}, "made": {"Al–O": 1, "La–O": 6}}, "neighbours_Å": "O 1.82, O 1.95, O 2.09, Al 2.63", "guest's_Bader_charge_e": 0.36, "cell's_moment_μB": 0, "highest_filled_level": {"over_the_film's_valence_edge_eV": 2.45, "share_on_the_guest": 0.55}, "lowest_empty_level": {"over_the_film's_valence_edge_eV": 4.15, "share_on_the_guest": 0.35}, "film's_strain_energy_eV": 8.58, "atoms_within_3.6_Å_of_the_guest_xyz": "O 0.84 0.80 1.41; O -0.80 -0.51 -1.71; O 1.74 -0.80 -0.83; Al -2.26 0.29 1.31; Al 2.40 -1.75 0.49; La 0.38 3.00 0.16; O 1.15 -2.36 1.61; La 1.91 0.70 -2.66; La -2.45 1.41 -1.84; Al -0.51 -1.49 -3.15"}, "highest_top": {"distance_from_the_lowest_site_Å": 4.9, "film's_bonds_changed_since_then": {"broken": {"Al–O": 2, "La–O": 8}, "made": {"Al–O": 3, "La–O": 10}}, "neighbours_Å": "O 1.84, O 1.98, O 2.52, Al 2.61, O 2.83, La 2.88", "guest's_Bader_charge_e": 0.47, "cell's_moment_μB": 0.0, "guest's_Hirshfeld_moment_μB": 0.07, "highest_filled_level": {"over_the_film's_valence_edge_eV": 3.45, "share_on_the_guest": 0.44}, "film's_strain_energy_eV": 4.15, "atoms_within_3.6_Å_of_the_guest_xyz": "O 0.96 -0.72 -1.40; O 0.80 0.39 1.77; O -1.87 -0.57 1.59; Al -0.73 -1.99 1.53; O -1.70 -0.13 -2.26; La -0.77 2.45 -1.32; O -0.38 -3.14 0.24; Al 0.66 1.99 2.41; La 3.10 0.38 -1.11; O -0.03 3.09 1.28; La -0.50 -2.37 -2.38"}, "hops": [{"top_eV": 2.27, "neighbours_at_the_top_Å": "O 1.89, O 1.89, O 2.28, Al 2.61, La 2.80, La 2.90", "next_site_eV": 1.51, "neighbours_there_Å": "O 1.84, O 1.85, Al 2.70, La 2.82, La 2.91, Al 3.07", "guest_moves_Å": 5.2, "film's_largest_move_Å": 1.7, "lesser_sites_passed": 10}, {"top_eV": 2.64, "neighbours_at_the_top_Å": "O 1.84, O 1.98, O 2.52, Al 2.61, O 2.83, La 2.88", "next_site_eV": 1.28, "neighbours_there_Å": "O 1.81, O 1.88, Al 2.52, La 2.70, La 3.34", "guest_moves_Å": 2.3, "film's_largest_move_Å": 1.6, "lesser_sites_passed": 3}, {"top_eV": 2.29, "neighbours_at_the_top_Å": "O 1.78, O 2.04, O 2.34, Al 2.54, La 2.70", "next_site_eV": 0.92, "neighbours_there_Å": "O 1.86, O 1.89, O 2.18, Al 2.58, La 3.52", "guest_moves_Å": 1.5, "film's_largest_move_Å": 1.5}, {"top_eV": 1.6, "neighbours_at_the_top_Å": "O 1.89, O 2.06, O 2.06, O 2.21", "next_site_eV": 0.76, "neighbours_there_Å": "O 1.82, O 2.08, O 2.11, La 3.22", "guest_moves_Å": 1.4, "film's_largest_move_Å": 1.0, "lesser_sites_passed": 2}, {"top_eV": 2.07, "neighbours_at_the_top_Å": "O 1.79, O 2.13, O 2.13, La 2.76, O 2.82, La 4.03", "next_site_eV": 1.6, "neighbours_there_Å": "O 1.83, O 2.12, O 2.21, La 2.79", "guest_moves_Å": 1.7, "film's_largest_move_Å": 1.2}, {"top_eV": 2.32, "top_is": "a site with next to no barrier beside it", "neighbours_at_the_top_Å": "O 1.82, O 1.99, O 2.25, La 2.77, La 2.85", "next_site_eV": 2.32, "neighbours_there_Å": "O 1.82, O 1.99, O 2.25, La 2.77, La 2.85", "guest_moves_Å": 1.7, "film's_largest_move_Å": 1.8, "lesser_sites_passed": 1}], "film's_bonds_changed_at_the_end": {"broken": {"Al–O": 1, "La–O": 10}, "made": {"Al–O": 2, "La–O": 8}}, "lasting_change_in_the_film_eV": -0.51}}}, "run_times": ["further relaxations at one charge, in r²SCAN at the searches' cutoff, in our DFT code, 2 runs (106 atoms): 120 to 137 s each on one H100.", "a stretch of the search for hops, in r²SCAN at the searches' cutoff, in our DFT code, 5 runs (106 atoms): 415 to 1,269 s each on one H100.", "searches for saddles and their ends with a learned potential, and not DFT, 4 runs (106 atoms): 478 to 753 s each on one shared H100.", "saddles from proposed paths, in r²SCAN at the searches' cutoff, in our DFT code, 2 runs (106 atoms): 214 to 340 s each on one H100.", "bands that could complete a lower chain, in r²SCAN at the searches' cutoff, in our DFT code, 3 runs (106 atoms): 58 to 102 s each on one H100.", "single points in r²SCAN, with the search for lower states, in our DFT code, 8 runs (105 to 106 atoms): 57 to 2,910 s each on 8 vCPUs (AMD EPYC 9755, Intel Xeon 6975P-C).", "single points in r²SCAN, then r²SCAN+rVV10, then PBEsol, with the search for lower states, in our DFT code, 5 runs (106 atoms): 418 to 1,233 s each on 8 vCPUs (AMD EPYC 9755, Intel Xeon 6975P-C).", "single points in HSE06, then DD-PBE0, with the search for lower states, in our DFT code, 5 runs (106 atoms): 37 to 64 s each on one H100.", "relaxations of the film with the guest taken out, in r²SCAN at the searches' cutoff, in our DFT code, 2 runs (105 atoms): 362 to 639 s each on 4 vCPUs (AMD EPYC 9755)."]}